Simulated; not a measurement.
{"property": "capture of carriers at a defect's level", "host": "monoclinic HfO₂", "formula": "HfO2", "space_group": "P2_1/c", "defect": "an interstitial C", "symbol": "C_i", "level": "(-3/-4)", "method": "Every value is calculated by DFT, and not measured, in our plane-wave PAW DFT code. Each is under its method's name: the screened hybrid HSE06; DD-r²SCAN, which is r²SCAN with a share of 1/ε∞ = 0.22 of unscreened exact exchange; the middle-range hybrid HISS; or plain r²SCAN, whose gap is too narrow. The cell has 144 sites, on r²SCAN's lattice, with one mean-value k-point and smooth cutoffs centred on 510 eV (HSE06 and HISS) and 540 eV (DD-r²SCAN and r²SCAN). Each charge's start came from a search of many sites, shapes and spins in r²SCAN and HSE06. HSE06 relaxed those starts. To find two states that a downhill path joins, one charge's structure is then given the other charge and relaxed. Each method relaxed both states at those spins, and followed each along the line through the minima, with closed shells kept unpolarised. Lower electronic states were searched for at both minima's structures, and not at the other points. The points take a looser SCF tolerance than the default, which moved a test's energy by under 0.2 meV. Where the carrier leaves its orbital on the defect, the difference of the two curves is extended as a straight line. Levels have Kumagai and Oba's correction (Phys. Rev. B 89, 195205), and count from that method's own band edges. The ions beyond the cell are added, as a second vibration that a point charge displaces, to the relaxation energies, Huang–Rhys factors, light, barriers and cross-sections. Cross-sections follow Alkauskas, Yan and Van de Walle (Phys. Rev. B 90, 075202), on each method's anharmonic curves. All take HSE06's electron–phonon coupling with the bands within 26 meV of the edge, uncorrected for the cell's charge, and a point charge's Sommerfeld factor at HSE06's harmonic mean mass. That analysis is by our own code. There is no spin–orbit coupling, dispersion term, vibrational entropy or narrowing of the gap by vibrations.", "lab_check": {"result": "This kind missed most of the marks that were set before it was compared with measurements. Only its levels passed. The figures are HSE06's, mostly for Si, Ge and GaN, and no gate oxide or silicon nitride was checked.", "levels": "Passed in HSE06 and DD-r²SCAN, and missed in the other two. 55 of 57 were found, and missed by 0.13 eV on average (10% of the gap), and by up to 0.67. DD-r²SCAN's missed by 0.13, HISS's by 0.18 and r²SCAN's by 0.28. Differences within a host missed by 0.14 eV, which is 90% of their mean size, though those over 0.2 eV had the right sign in 93% of pairs. The only three in oxides (Ga₂O₃ and ZnO) were all about 0.4 eV too shallow (34 to 71% of their depth). HSE06's gaps of GaN and AlN are 8% too narrow, and the other hybrids' 5 to 16% too wide. Oxides' gaps may be further off.", "relaxation_energies": "Missed. 20 were too large by 0.17 eV on average (53% of the measured mean), as an offset and not a factor, and the other hybrids' were larger still. In GaN about 0.07 eV of that comes from how the measured ones are defined. Changes within a host were good to 28%, and those over 0.1 eV had the right sign in 96% of pairs. Ten phonon energies were 37% too low, largely as they leave out the ions beyond the cell.", "light": "Missed. All 16 energies were too low, by 0.45 eV on average (17%; DD-r²SCAN's missed by 12% and HISS's by 11%) and by up to 1.3 in ZnO, though changes over 0.2 eV within a host all had the right sign. Ten widths in GaN were within 11% on average, but their order was unreliable.", "cross_sections": "Missed badly. 30 of 44 got a value. The 16 that release under three times their relaxation energy were off by a median factor of 10, and by up to 10⁵. The other 14 were off by a median factor of about 6,000, and by up to 10¹⁰ or more, nearly all too low, as were all 7 at attractive centres.", "barriers": "Missed. The cross-sections' own had a value for only 11, which missed by 0.02 eV on average, or as much as their size. Of the 16 classical barriers on the curves, 8 were under 0.1 eV, and the rest were 0.12 to 2.3 eV. So a high barrier or a small cross-section here doesn't show that the real capture is slow."}, "known_error": "A random sample, of 69 levels of 25 defects, was repeated in HSE06 in a cell about twice as large, at one k-point. In gaps over 2 eV the levels moved by 0.3% of the gap on average, the relaxation energies by 1.5% of their mean and the barriers by 5% of theirs. In narrower gaps those were 1.3%, 7% and 27%, the last mostly in a few cases. Cross-sections typically moved under twofold, but at worst by over 10⁵ (in Ge). By the later, fuller set of those repeats, about one in nine distances between the minima, and one in seven Huang–Rhys factors, moved by 10% or more. Searching 26 crossings in all coordinates changed their barriers by about 20% of their mean, and lowered 5 by over 0.1 eV. In a small cell, VASP's HSE06 repeated 172 sums of the two relaxation energies to 0.3% of their mean in the wider gaps, and to 0.5% in the narrower. In one more it ended in another electronic state, and was 55% higher. A barrier that rests on an extended curve is rough. Searching 47 defects again, with three times the random moves, found a state that was over 0.1 eV lower at 5 of their 154 stable charges (3%), all in oxides.", "definitions": "Q is the mass-weighted distance along the straight line from the higher charge's minimum (x = 0) to the lower's (x = 1). A charge's relaxation energy is its energy at the other's structure above its own minimum. Its phonon energy is from the cell's curvature along Q about that minimum, and its Huang–Rhys factor counts the phonons in its relaxation. A barrier on the curves is the least classical energy at which the two states meet, with the carrier at its band's edge. Tunnelling or a crossing off the line can make a real activation energy far lower, and a repulsive centre's field adds to it. Marcus's is (released − λ)²/4λ, for the mean relaxation energy λ, where the two are within twofold. A capture is inverted if it releases more than the final charge's relaxation energy. Light's energies are vertical ones, between the level and that band's edge. They're given where they lie in the gap and both charges keep the carrier on the defect, and don't show that it glows. A width is at half height, for a Gaussian. It takes one vibration along the line for all those in the cell, and so is narrower than they would give wherever soft and stiff ones both take part. A cross-section is for direct capture by many phonons alone, into one final structure, and is the coefficient over √(3kT/m), with the density-of-states mass. It leaves out capture through excited or hydrogen-like states, other vibrations, Auger capture and light, so a real one can be far larger. The carrier is taken to be in its band, though many oxides trap holes by themselves. A host's atom between the sites, with an empty site beside it, has sometimes just swung aside by about 1 Å, with its bonds whole. A small v is a vacancy.", "notes_with_values_in_HSE06_unless_they_name_another_method": ["In this host HSE06 traps a hole with no defect, about 0.11 eV from its band's edge. So a defect binds one only by as much as its level is deeper than that.", "Some of these results are doubtful; see the notes after them."], "band_gap_eV": {"HSE06": 5.72, "DD-r²SCAN": 6.58, "HISS": 6.58, "r²SCAN": 4.59}, "level_above_valence_band_eV": {"HSE06": 4.43, "DD-r²SCAN": 5.03, "HISS": 5.19, "r²SCAN": 3.73}, "distance_between_the_minima_u½Å": {"HSE06": 7.72, "DD-r²SCAN": 7.9, "HISS": 7.89, "r²SCAN": 7.57}, "longest_move_of_an_atom_Å": {"HSE06": 0.46, "DD-r²SCAN": 0.47, "HISS": 0.47, "r²SCAN": 0.44}, "part_of_each_relaxation_energy_from_ions_beyond_the_cell_eV": 0.28, "states": [{"charge": -3, "net_spin_μB": 1, "structure_in_HSE06": "One O lies between the sites, with 4 Hf at 2.12 to 2.40 Å, 1 C at 2.26 Å and 3 O at 2.34 to 2.57 Å. One C lies between the sites, with 5 Hf at 2.13 to 2.74 Å and 7 O at 2.26 to 2.74 Å. A 3-fold site of O is empty, 1.17 Å from the O and 1.11 Å from the C. Those two atoms are 2.26 Å apart. Only an atom's twelve nearest neighbours are counted, and others may be as near as the last.", "relaxation_energy_eV": {"HSE06": 1.56, "DD-r²SCAN": 1.63, "HISS": 1.68, "r²SCAN": 1.49}, "phonon_energy_meV": {"HSE06": 17, "DD-r²SCAN": 17, "HISS": 17, "r²SCAN": 16}, "Huang_Rhys_factor": {"HSE06": 80.0, "DD-r²SCAN": 82.0, "HISS": 83.0, "r²SCAN": 77.0}}, {"charge": -4, "net_spin_μB": 0, "structure_in_HSE06": "One O lies between the sites, with 4 Hf at 2.09 to 2.31 Å, 3 O at 2.32 to 2.57 Å and 1 C at 2.52 Å. One C lies between the sites, with 6 Hf at 2.13 to 2.68 Å and 6 O at 2.52 to 2.76 Å. A 3-fold site of O is empty, 1.21 Å from the O and 1.32 Å from the C. Those two atoms are 2.52 Å apart. Only an atom's twelve nearest neighbours are counted, and others may be as near as the last.", "relaxation_energy_eV": {"HSE06": 1.32, "DD-r²SCAN": 1.32, "HISS": 1.38, "r²SCAN": 1.19}, "phonon_energy_meV": {"HSE06": 15, "DD-r²SCAN": 15, "HISS": 16, "r²SCAN": 15}, "Huang_Rhys_factor": {"HSE06": 70.0, "DD-r²SCAN": 71.0, "HISS": 72.0, "r²SCAN": 65.0}}], "electron_capture": {"reaction": "C_i(-3) + e⁻ → C_i(-4)", "centre": "repulsive", "energy_released_eV": {"HSE06": 1.29, "DD-r²SCAN": 1.55, "HISS": 1.39, "r²SCAN": 0.85}, "barrier_on_the_curves_eV": {"HSE06": 0.0, "DD-r²SCAN": 0.02, "HISS": 0.0, "r²SCAN": 0.04}, "Marcus's_barrier_eV": {"HSE06": 0.0, "DD-r²SCAN": 0.0, "HISS": 0.0, "r²SCAN": 0.04}, "emitted_light_eV": {"DD-r²SCAN": 0.23}, "absorbed_light_that_frees_the_carrier_eV": {"HSE06": 2.85, "DD-r²SCAN": 3.18, "HISS": 3.07, "r²SCAN": 2.34}, "doubts_on_the_cross_section": "A point charge overstates the repulsion of so heavy or weakly screened a carrier.", "direct_multiphonon_cross_section_at_300_K_cm²": {"HSE06": 3.9e-20, "DD-r²SCAN": 2.3e-20, "HISS": 4.1e-20, "r²SCAN": 9.7e-21}, "its_range_among_the_hybrids_in_decades": 0.3, "in_HSE06": {"coupling_eV_per_u½Å": 0.0068, "coupling_taken_at": "C_i(-4)", "Sommerfeld_factor_at_300_K": 4.6e-06, "coefficient_at_300_K_cm³_per_s": 3.7e-13, "cross_section_cm²": {"150 K": 1.1e-21, "450 K": 1.9e-19}, "its_activation_energy_near_300_K_eV": 0.11}}, "hole_capture": {"reaction": "C_i(-4) + h⁺ → C_i(-3)", "centre": "attractive", "energy_released_eV": {"HSE06": 4.43, "DD-r²SCAN": 5.03, "HISS": 5.19, "r²SCAN": 3.73}, "barrier_rests_on_an_extended_curve_in": "DD-r²SCAN, HISS and r²SCAN", "barrier_on_the_curves_eV": {"HSE06": "not found, as too few points count", "DD-r²SCAN": "over 2.5", "HISS": "over 2.5"}, "Marcus's_barrier_eV": {"HSE06": 1.56, "DD-r²SCAN": 2.14, "HISS": 2.18, "r²SCAN": 1.07}, "emitted_light_eV": {"HSE06": 2.87, "DD-r²SCAN": 3.4, "HISS": 3.51, "r²SCAN": 2.25}, "its_width_at_0_K_eV": {"HSE06": 0.44, "DD-r²SCAN": 0.44, "HISS": 0.44, "r²SCAN": 0.44}, "absorbed_light_that_frees_the_carrier_eV": {"DD-r²SCAN": 6.35, "HISS": 6.57}, "doubts_on_the_cross_section": "An attractive centre often captures much faster through its hydrogen-like states.", "direct_multiphonon_cross_section_at_300_K_cm²": {"DD-r²SCAN": "under 1e-24", "HISS": "under 1e-24", "r²SCAN": "under 1e-24"}, "in_HSE06": {"coupling_eV_per_u½Å": 0.0055, "coupling_taken_at": "C_i(-3)", "Sommerfeld_factor_at_300_K": 60.0}}, "agreement_between_methods": {"the_level_lies": {"in the gap's upper half": "HSE06, DD-r²SCAN, HISS and r²SCAN"}, "the_lower_barrier_on_the_curves_is": {"the electron's": "DD-r²SCAN, HISS and r²SCAN"}, "the_electron's_capture_is": {"not inverted": "HSE06 and r²SCAN", "inverted": "DD-r²SCAN and HISS"}, "the_hole's_capture_is": {"inverted": "HSE06, DD-r²SCAN, HISS and r²SCAN"}, "range_of_λ_among_the_hybrids_as_percent_of_its_mean": 6}, "atoms_in_HSE06": {"orbital_that_takes_the_carrier": "By Löwdin's projections at x = 0.5 and one k-point, which can make like atoms differ, it has 51% on C1 (mostly p), 7% on Hf6 (mostly d), 7% on Hf3 (mostly d) and 7% on O1 (mostly p), and 2% on the half of the atoms that is furthest from the defect.", "bonds_and_near_distances_that_change_most_Å_from_-3_to_-4": ["Hf6–C1 3.045 → 2.398", "Hf6–O12 2.284 → 2.820", "Hf6–O13 2.188 → 2.503", "O6–Hf7 3.285 → 2.976", "Hf6–O11 2.049 → 2.227", "Hf1–O10 2.382 → 2.556"], "columns": "atom | place at x = 0, in Å from the defect's middle | move to x = 1, in Å | moments at x = 0 and 1, in μB | Bader charges likewise", "nearest_atoms": ["O1 | 0.50 0.80 -0.64 | 0.02 -0.02 -0.07 | 0.10 0.00 | -1.31 -1.36", "C1 | -0.54 -0.73 0.66 | -0.06 -0.21 0.09 | 0.54 0.00 | -1.50 -1.91", "Hf1 | 1.54 -1.03 0.32 | -0.06 0.04 0.00 | 0.02 0.00 | 2.57 2.54", "Hf2 | -0.66 -0.68 -1.73 | -0.03 -0.04 -0.07 | 0.01 0.00 | 2.64 2.66", "Hf3 | -1.03 1.41 0.70 | 0.06 -0.14 -0.02 | 0.10 0.00 | 2.63 2.61", "O2 | 0.54 0.52 -2.96 | 0.00 -0.06 -0.05 | 0.00 0.00 | -1.34 -1.34", "Hf4 | 2.00 1.73 -2.27 | -0.03 -0.04 0.00 | 0.02 0.00 | 2.77 2.77", "O3 | 2.96 0.37 -0.93 | 0.01 0.00 0.00 | 0.00 0.00 | -1.40 -1.40", "O4 | 1.04 -1.79 -1.58 | -0.03 -0.02 0.01 | 0.00 0.00 | -1.36 -1.37", "O5 | -1.84 -2.38 -0.79 | -0.06 -0.04 -0.06 | 0.02 0.00 | -1.40 -1.40", "O6 | 0.78 -2.92 0.90 | 0.28 -0.05 -0.02 | 0.04 0.00 | -1.35 -1.35", "O7 | 0.57 2.68 1.11 | 0.02 -0.06 -0.02 | 0.00 0.00 | -1.35 -1.35", "O8 | -2.25 -2.25 1.91 | -0.12 -0.02 0.07 | 0.05 0.00 | -1.40 -1.39", "O9 | -2.35 0.44 -0.99 | 0.04 -0.04 0.00 | 0.00 0.00 | -1.41 -1.42", "Hf5 | -1.46 -0.68 3.15 | 0.01 -0.05 -0.03 | 0.04 0.00 | 2.72 2.70", "Hf6 | -1.09 -3.73 0.69 | 0.18 0.41 0.10 | 0.02 0.00 | 2.76 2.66", "O10 | 2.91 -2.16 1.91 | 0.11 -0.01 0.07 | 0.00 0.00 | -1.41 -1.40", "O11 | 0.02 -5.31 0.00 | -0.01 0.12 -0.02 | 0.00 0.00 | -1.36 -1.38", "O12 | -2.26 -4.81 -0.94 | -0.11 -0.07 -0.11 | 0.00 0.00 | -1.41 -1.39", "O13 | -2.68 -4.86 1.68 | 0.00 0.03 0.01 | 0.00 0.00 | -1.42 -1.42", "Hf7 | 3.96 -3.71 0.68 | -0.02 0.01 0.01 | 0.00 0.00 | 2.76 2.77"]}, "curves_in_HSE06": {"columns": "x | Q in u½Å | the cell's energy in eV above its own minimum, of C_i(-3) | of C_i(-4). Brackets mark a point that the curve leaves out, as one charge's electrons are changing their state there or before it, and a dash one that wasn't obtained.", "points": ["-0.90 | -6.91 | 2.642 | (4.688)", "-0.70 | -5.39 | 1.438 | 3.360", "-0.49 | -3.80 | 0.637 | 2.368", "-0.30 | -2.30 | 0.207 | 1.706", "0.00 | 0.00 | 0.000 | 1.033", "0.25 | 1.93 | 0.106 | 0.632", "0.50 | 3.86 | 0.375 | 0.316", "0.75 | 5.79 | 0.767 | 0.090", "1.00 | 7.72 | 1.272 | 0.000", "1.32 | 10.21 | (2.055) | 0.213", "1.52 | 11.76 | – | 0.650", "1.72 | 13.31 | – | 1.463", "1.90 | 14.70 | – | 2.673"]}, "host_crystal": {"primitive_cell_Å": ["5.1136 0.0000 -0.0068", "0.0000 5.1816 0.0000", "-0.8647 0.0000 5.2237"], "supercell_matrix": [[-1, 2, -1], [1, 2, 1], [2, -1, -1]], "nearest_image_Å": 12.4, "means_over_directions_in_r²SCAN": {"optical_permittivity": 4.55, "static_permittivity": 17.6, "mean_longitudinal_optical_phonon_meV": 83}, "masses_of_one_band_and_valley_in_HSE06": {"electron": {"density_of_states": 1.6, "harmonic_mean": 1.3}, "hole": {"density_of_states": 3.1, "harmonic_mean": 2.7}}}, "notes_on_the_results": {"notes_with_values_in_HSE06_unless_they_name_another_method": ["C_i(-3) is never the lowest charge (a negative U), by at least 0.87 eV: -2 and -4 are equal at 5.00 eV from the valence band's edge.", "This C_i(-4) lies 0.30 eV above the lowest that was found at that charge, and so is metastable. The level between the two charges' lowest states is at 4.13 eV from the valence band's edge.", "The search for starts, in HSE06 or r²SCAN, met a state well under its own lowest C_i(-4), at this charge or another, in which the host had rearranged further or another defect had formed. That state wasn't taken as a start."]}, "run_times": ["HSE06 relaxation and search for lower electronic states in our DFT code, 3 runs (145 atoms): 27 to 32 s each on one H200.", "HSE06 relaxation and search for lower electronic states in our DFT code (145 atoms): 37 s on one H100.", "HSE06 in our DFT code: both charges' relaxations, the points of both curves, and the searches for lower electronic states (145 atoms): 220 s on one H200.", "HSE06 relaxation of the perfect supercell, and band edges in the primitive cell, in our DFT code (144 atoms): 19 s on one H200.", "HSE06 electron–phonon couplings with the band edges in our DFT code (145 atoms): 152 s on one H200.", "DD-r²SCAN in our DFT code: both charges' relaxations, the points of both curves, and the searches for lower electronic states (145 atoms): 271 s on one H100.", "DD-r²SCAN relaxation of the perfect supercell, and band edges in the primitive cell, in our DFT code (144 atoms): 17 s on one H200.", "HISS in our DFT code: both charges' relaxations, the points of both curves, and the searches for lower electronic states (145 atoms): 273 s on one H200.", "HISS relaxation of the perfect supercell, and band edges in the primitive cell, in our DFT code (144 atoms): 49 s on one H200.", "r²SCAN in our DFT code: both charges' relaxations, the points of both curves, and the searches for lower electronic states (145 atoms): 909 s on 32 vCPUs (AMD EPYC).", "r²SCAN relaxation of the perfect supercell, and band edges in the primitive cell, in our DFT code (144 atoms): 20 s on 32 vCPUs (AMD EPYC)."]}